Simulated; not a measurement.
{"fragment": "CH2C(C)O", "formula": "C3H2O", "face": "RuAl(110)", "about": "Part of a network of reactions for the thermal atomic layer deposition of RuAl on itself. The slab was cut from the crystal at rev-vdW-DF2's lattice (a = 2.993 Å), and is 6.3 Å thick, with its lowest 50% of atoms held and Al and Ru outermost. In rev-vdW-DF2 its surface energy is 42% above that of the lowest face that was tried, (100), at chemical potentials midway between those of the film's equilibria with its two neighbouring solids. In rev-vdW-DF2's tests of this slab with Cl, CO and an adatom, a finer k-mesh than the energies' moved an energy of adsorption by up to 0.007 eV (0.4%), a wider cell (where the site was the same) by 0.01 eV (0.6%), and more held layers by 0.05 eV (2.7%), where the percentages are of those energies' mean size. The clean slab has no moment in rev-vdW-DF2, but r²SCAN+rVV10 has a magnetic state that is 1 meV an atom lower, which isn't used.", "method": "Plane-wave PAW DFT. rev-vdW-DF2 made the structures and vibrations, from starts that learned potentials proposed, and r²SCAN+rVV10, optB88-vdW and RPBE are single points on those structures. optB88-vdW is close kin to rev-vdW-DF2, so their agreement shows little, and RPBE has no dispersion, so it binds large fragments too weakly. A star marks what is adsorbed. Each fragment is alone in its cell on a clean face, where a film that grows is crowded and rough. Energies are electronic, with no zero-point energy unless they say so. The slab is Al32Ru32, with its lowest 32 atoms held, in a cell of 1.01 nm² by 25 Å, with a dipole correction. Its k-mesh is 2×2 shifted for structures and 3×3 for energies, which are extrapolated from a Gaussian smearing of 0.2 eV. Each energy had a search for lower electronic states. rev-vdW-DF2's also tested for a magnet, and the other methods have spin only where it found one. Free molecules and solids were relaxed in rev-vdW-DF2 too, in cells and meshes of their own, and each method has one cutoff for them and the slab. Atoms count as bonded within 1.22 times the sum of their covalent radii plus 0.1 Å, and hollows of different stacking aren't told apart. Wavenumbers are with the slab held still, so by the reduced mass the stretch of a bond to one of its atoms is too low, by up to about half where that atom is much the lighter.", "search": "The learned potential PET-MAD relaxed 112 starts, which were made by docking it at random sites. It then tried 64 changes to the lowest. Another learned potential relaxed 144 more starts. DFT relaxed 5 of the proposed structures.", "known_errors": ["Against 9 binding energies of H, O and small molecules on Ru, Rh and Ir, derived from measurements, the mean absolute error was 0.33 eV (29% of the mean size) in rev-vdW-DF2, 0.49 (43%) in r²SCAN+rVV10, 0.33 (29%) in optB88-vdW and 0.29 (25%) in RPBE. In rev-vdW-DF2, all of them were too strong. RPBE's error is mostly that of NH₃ and two alkanes, which it binds too weakly or not at all. In rev-vdW-DF2, 7 differences between them of over 0.2 eV (0.61 on average) were 25% off, and 100% had the right sign. So rev-vdW-DF2 missed our pass mark (0.2 eV and 25%, with differences under 50% off and 85% right in sign). Trends between faces are barely tested. No measured case had a halogen, a precursor or a large ligand, or was on Mo or a compound.", "A random 75 early fragments were searched again, about three times as hard and from another seed. In rev-vdW-DF2 that found a state over 0.1 eV lower (3% of a mean formation energy) in 6 of them, by at most 0.8 eV. The larger ones among them had had about 50 to 65 starts on PET-MAD, where later ones have 112."], "first_starts_that_became_something_else_on_PET-MAD": {"CCH2CO*": 3}, "formation_energy_eV": {"reaction": "3 CH4(g) + H2O(g) → CH2C(C)O* + 6 H2(g)", "rev-vdW-DF2": 3.22, "r²SCAN+rVV10": 3.56, "optB88-vdW": 3.22, "RPBE": 4.54, "range": "1.32 eV, 36% of their mean size (0.34 eV without RPBE)", "signs": "agree"}, "in_rev-vdW-DF2": {"bonded": "C to 1 Al and 2 Ru; C to 1 Al and 1 Ru; C to 1 Ru; O to 1 Al", "bonds_to_the_slab_Å": {"C1–Ru(s)": [1.9, 2.04], "C1–Al(s)": [2.25], "C2–Ru(s)": [2.21], "C2–Al(s)": [2.51], "C3–Ru(s)": [2.34], "O6–Al(s)": [1.86]}, "own_bonds_Å": {"C1–C2": 1.45, "C2–C3": 1.41, "C3–H4": 1.09, "C3–H5": 1.09, "C2–O6": 1.35}, "bader_charge_e": -1.52, "bader_charges_e": {"C1": -0.78, "C2": 0.55, "C3": -0.12, "H4": 0.05, "H5": 0.05, "O6": -1.27}, "work_function_eV": {"clean": 4.91, "with_it": 4.93}, "d_band_centre_of_the_bonded_atoms_when_clean_eV": -0.83, "largest_move_of_a_slab_atom_Å": 0.22, "poses_and_their_eV_above_it_on_the_structures_mesh": [["C to 1 Al and 2 Ru; C to 1 Al and 1 Ru; C to 1 Ru; O to 1 Al", 0.0], ["C to 1 Al and 2 Ru; C to 1 Ru (×2); O to 1 Al", 0.33], ["C to 2 Al and 2 Ru; O to 1 Al", 0.46]], "structure_Å": "C1 0.00 0.00 1.18; C2 -1.20 -0.18 1.98; C3 -1.53 -1.49 2.39; H4 -0.75 -2.16 2.74; H5 -2.53 -1.66 2.80; O6 -2.08 0.84 1.96; Al(s) 1.52 -1.22 0.05; Ru(s) -1.11 -1.33 0.10; Ru(s) 0.70 1.30 -0.03; Al(s) -2.02 1.35 0.17"}, "run_times": ["a search for a fragment's poses with the learned potential PET-MAD (70 atoms): 328 s on 16 vCPUs (Intel Xeon).", "relaxations with a learned potential, and not DFT (70 atoms): 32 s on one shared H100.", "rev-vdW-DF2 relaxation of a slab, 6 runs (64 to 70 atoms): 22 to 347 s each on 16 vCPUs (AMD EPYC, Intel Xeon).", "rev-vdW-DF2 single point on a slab, with a search for lower electronic states, 3 runs (64 to 70 atoms): 15 to 615 s each on 16 vCPUs (AMD EPYC, Intel Xeon).", "r²SCAN+rVV10 single point on a slab, with a search for lower electronic states, 2 runs (64 to 70 atoms): 202 to 286 s each on 16 vCPUs (Intel Xeon).", "optB88-vdW single point on a slab, with a search for lower electronic states, 2 runs (64 to 70 atoms): 29 to 63 s each on 16 vCPUs (AMD EPYC, Intel Xeon).", "RPBE single point on a slab, with a search for lower electronic states, 2 runs (64 to 70 atoms): 24 to 76 s each on 16 vCPUs (AMD EPYC, Intel Xeon).", "rev-vdW-DF2 force constants of an adsorbate by finite differences in the DFT code (70 atoms): 563 s on 16 vCPUs (Intel Xeon)."]}